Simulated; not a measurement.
{"formula": "CaO2", "space_group": "Pna2_1", "property": "electric field gradients and quadrupole couplings", "method": {"name": "r²SCAN", "program": "dft", "known_error": "In our tests on 74 crystals, 83 quadrupole couplings of various elements lay typically 10% from the measured ones, and within 25% four times in five, though small ones can be far off."}, "notes": ["The gradients are for atoms at rest. Vzz is the tensor's principal value of largest size. A coupling is the size of eQVzz/h, for the isotope's tabulated quadrupole moment Q (Stone, IAEA, INDC(NDS)-0833, 2021). A site's number counts its element's sites in the structure's order.", "The remaining notes are on the crystal's structure and ground state.", "The gap in r²SCAN is typically 20 to 30% too narrow, by our tests."], "structure": {"cell": {"a": 7.035, "b": 3.581, "c": 5.908}, "sites": [["Ca", "4a", 0.1264, 0.1534, 0], ["O", "4a", 0.081, 0.3492, 0.3933], ["O", "4a", 0.1653, 0.1592, 0.5946]], "relaxed_in": "r²SCAN", "starting_structure": "a calculated one from the Open Quantum Materials Database"}, "values": {"sites": {"Ca": {"Vzz_1e21_V_per_m2": 1.07, "asymmetry": 0.46, "isotope": "43Ca", "quadrupole_coupling_size_MHz": 1.06, "highest_NQR_line_MHz": 0.222}, "O1": {"Vzz_1e21_V_per_m2": 29.8, "asymmetry": 0.07, "Vzz_axis": "towards a neighbouring O", "isotope": "17O", "quadrupole_coupling_size_MHz": 18.5, "highest_NQR_line_MHz": 5.54}, "O2": {"Vzz_1e21_V_per_m2": 29.6, "asymmetry": 0.07, "Vzz_axis": "towards a neighbouring O", "isotope": "17O", "quadrupole_coupling_size_MHz": 18.3, "highest_NQR_line_MHz": 5.48}}}, "ground_state": {"method": "r²SCAN", "program": "dft", "energy_above_hull_meV_per_atom": 0, "magnetic_order": "none"}, "notes_on_the_results": {"notes": ["By Löwdin's projections, O1's p orbital along the axis of Vzz holds 1.04 electrons, and the two across it 1.82 each on average; O2's p orbital along the axis of Vzz holds 1.05 electrons, and the two across it 1.82 each on average. These counts move charge from anions to cations, so they compare only between sites with like neighbours, and to about 0.03 electron. In our tests such counts followed large changes of a gradient, but not always those of about 10%."]}, "run_times": {"this_property": ["r²SCAN single point with electric field gradients (12 atoms, 270 k-points): 11 s on 4 vCPUs (AMD EPYC).", "r²SCAN single point (12 atoms, 270 k-points): 19 s on 4 vCPUs (AMD EPYC).", "Together these used 2.0 vCPU-minutes."]}}